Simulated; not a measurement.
{"formula": "Rb2PdF5", "space_group": "P4/mmm", "property": "band gap and magnetic moments under pressure", "method": {"name": "r²SCAN, from cells of slightly less and more volume with the shape and atoms relaxed, at 0 K", "program": "dft", "known_error": "In our tests of r²SCAN on nine mostly stiff crystals without moments, the gap's dE/d ln V was on average 1.0 eV from the measured one and its dE/dP 7 meV per GPa, though a soft crystal's error per GPa can be many times that, and those tests say nothing of a magnet's slopes."}, "notes": ["The remaining notes are on the crystal's structure and ground state.", "r²SCAN can choose the wrong magnetic order, or give one to a crystal that really has none."], "caution": "Some of these results are doubtful; see the notes after them.", "values": {"gap_slope_with_pressure_meV_per_GPa": -12.8, "gap_slope_with_log_volume_eV": 0.27, "least_direct_gap_slope_with_log_volume_eV": 0.24, "log_moment_slope_with_log_volume": 0.22, "hydrostatic_bulk_modulus_GPa": 21.2}, "structure": {"cell": {"a": 6.042, "c": 4.233}, "sites": [["Rb", "2e", 0, 0.5, 0.5], ["Pd", "1a", 0, 0, 0], ["F", "1b", 0, 0, 0.5], ["F", "4j", 0.2294, 0.2294, 0]], "relaxed_in": "r²SCAN", "starting_structure": "a calculated one from the Alexandria database"}, "ground_state": {"method": "r²SCAN", "program": "dft", "energy_above_hull_meV_per_atom": 2, "band_gap_eV": 1.17, "magnetic_order": "antiferromagnetic"}, "notes_on_the_results": {"notes": ["With 2% less and more volume (steps of 0.02 in ln V), and the shape and atoms relaxed, in the same magnetic order, the pressure changes by +0.45 and −0.40 GPa, which is a bulk modulus of 21.2 GPa. Each 1% of volume changes a by 0.45% and c by 0.09%.", "The r²SCAN gap changes by −6 meV when squeezed and by +5 meV when stretched, so dE/d ln V is 0.27 eV and dE/dP is −12.8 meV per GPa.", "The least direct gap changes by −5 meV when squeezed and by +5 meV when stretched, so its dE/d ln V is 0.24 eV and its dE/dP is −11.3 meV per GPa.", "The integral of the spin density's size, which is 0.08 μB per atom, changes by −0.45% when squeezed and by +0.43% when stretched, so d ln m/d ln V is 0.22.", "A slope of under 1 eV in the volume is within the method's error, so even its sign is unsure.", "The remaining notes are on the crystal's structure and ground state.", "Without a U, the gap in r²SCAN of a compound with moments on an open d shell can be several times too narrow."]}, "run_times": {"this_property": ["r²SCAN relaxation in a fixed cell, 5 runs (16 atoms, 5×5×5 k-mesh, spin-polarised): from 8 s (1 step) to 15 s (2 steps) on 16 vCPUs (Intel Xeon), summing to 57 s.", "r²SCAN single point with band energies, 3 runs (16 atoms, 5×5×5 k-mesh, bands at 15 k-points, spin-polarised): 10 to 13 s each on 16 vCPUs (Intel Xeon), summing to 35 s.", "Together these used 25 vCPU-minutes."]}}